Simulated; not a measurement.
{"formula": "Cs2HgO2", "space_group": "I4/mmm", "property": "infrared spectrum", "method": {"name": "r²SCAN+rVV10, from the harmonic vibrations at Γ and the Born charges, with the response to a field in r²SCAN", "program": "dft", "known_error": "In our tests of r²SCAN on 200 measured infrared and Raman lines of 41 crystals, half of the frequencies were within 1.6% and nine in ten within 7%, soft ones worst, but no intensity was compared with a measurement."}, "notes": ["By symmetry, the optical modes are 2A1g + 2Eg, seen in Raman spectra alone; and 2A2u + 2Eu, seen in infrared spectra alone.", "Only a few kinds of bond are examined in naming a mode's motion, so it may also stretch others.", "The lines are at their harmonic, transverse frequencies. Stability away from Γ wasn't calculated. Intensities are areas, averaged over directions and for a mole of the formula as it's written. A relative one has the largest as 100, and is null where symmetry forbids the line. Brackets give the direction of the field that is absorbed. Only the main shares of the kinetic energy are given.", "The values leave out spin–orbit coupling.", "The remaining notes are on the crystal's structure and ground state.", "The gap in r²SCAN+rVV10 is typically 20 to 30% too narrow, by our tests."], "structure": {"cell": {"a": 4.347, "c": 14.501}, "sites": [["Cs", "4e", 0, 0, 0.3355], ["Hg", "2a", 0, 0, 0], ["O", "4e", 0, 0, 0.1354]], "relaxed_in": "r²SCAN+rVV10", "starting_structure": "a measured one from the Crystallography Open Database"}, "values": {"infrared_active_lines": 4, "strongest_line_cm-1": 617, "its_intensity_km_per_mol": 904, "total_intensity_km_per_mol": 1468, "highest_polar_longitudinal_frequency_cm-1": 686, "lines": [{"frequency_cm-1": 49, "symmetry": "Eg", "relative_intensity": null, "raman_active": true, "kinetic_energy": "Cs 84%, O 16%"}, {"frequency_cm-1": 66, "symmetry": "Eu (⊥ c)", "relative_intensity": 7, "raman_active": false, "kinetic_energy": "Hg 53%, Cs 46%"}, {"frequency_cm-1": 80, "symmetry": "A1g", "relative_intensity": null, "raman_active": true, "kinetic_energy": "Cs 100%"}, {"frequency_cm-1": 88, "symmetry": "A2u (∥ c)", "relative_intensity": 6, "raman_active": false, "kinetic_energy": "Cs 47%, Hg 46%"}, {"frequency_cm-1": 121, "symmetry": "Eg", "relative_intensity": null, "raman_active": true, "kinetic_energy": "O 84%, Cs 16%", "motion": "turns HgO₂ groups"}, {"frequency_cm-1": 210, "symmetry": "Eu (⊥ c)", "relative_intensity": 49, "raman_active": false, "kinetic_energy": "O 92%", "motion": "bends HgO₂ groups"}, {"frequency_cm-1": 614, "symmetry": "A1g", "relative_intensity": null, "raman_active": true, "kinetic_energy": "O 100%", "motion": "stretches Hg–O symmetrically"}, {"frequency_cm-1": 617, "symmetry": "A2u (∥ c)", "relative_intensity": 100, "raman_active": false, "kinetic_energy": "O 86%", "motion": "stretches Hg–O antisymmetrically"}]}, "ground_state": {"method": "r²SCAN+rVV10", "program": "dft", "energy_above_hull_meV_per_atom": 0, "magnetic_order": "none"}, "notes_on_the_results": {"notes": ["The Born charges, as means over directions and each element's atoms, are 1.37 for Cs, 0.89 for Hg and −1.81 for O. A line's dipole needn't follow from the mean Born charges, since their principal values run from −0.01 to 2.70 for Hg and from −2.72 to −1.36 for O."]}, "run_times": {"this_property": ["r²SCAN+rVV10 finite-difference Γ-point phonons with their ground state (5 atoms, 100 k-points): 12 s on 16 vCPUs (AMD EPYC).", "r²SCAN DFPT permittivity and Born charges with their ground state (5 atoms, 100 k-points, further k-points of its own for the field's response): 17 s on 4 vCPUs (AMD EPYC).", "Together these used 4.3 vCPU-minutes."]}}